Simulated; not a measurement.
{"formula": "LaY2Ge4", "space_group": "Immm", "property": "relaxed structure and formation energy", "method": {"name": "r²SCAN", "program": "dft", "known_error": "On alloys and other crystals with few anions or none in our tests, it missed measured formation enthalpies by 0.05 eV per atom and volumes by 1.5% on average. Its competing phases and elements may have used any of our builds. Put on one zero, their energies agreed within 0.13 meV per atom in nine of ten, but about one magnetic run in fifty ended in another state."}, "notes": ["A learned potential took the relaxation's first steps, and DFT finished it. No distortion of lower symmetry was looked for, except any that an order of spins or orbitals brings, so the crystal may be unstable against one.", "The hull is built from a list of measured and predicted phases of these elements, in the same method. Most of those were relaxed by a learned potential and then loosely by DFT, which in a few left the potential's cell as it was.", "In our tests the cohesive energies of 22 transition metals missed by 0.4 eV per atom on average, and a compound carries its elements' errors in proportion.", "The states at the Fermi level are averaged over about 0.1 eV.", "A label such as Ge1 counts that element's sites, in the structure's order.", "The formation energy is relative to double hcp La, hcp Y (ferromagnetic in r²SCAN, unlike the real metal; the moments lower that metal by about 40 meV per Y atom) and diamond Ge.", "Our list of phases has no other structure of this formula, so none was compared."], "values": {"formation_energy_eV_per_atom": -0.872, "energy_above_hull_meV_per_atom": 23, "cohesive_energy_eV_per_atom": 4.83, "band_gap_eV": 0.0, "states_at_fermi_level_per_eV_per_atom": 0.39, "unenhanced_sommerfeld_coefficient_mJ_per_K2_per_mol_of_atoms": 0.91, "density_g_per_cm3": 6.22, "volume_Å3_per_atom": 23.16, "magnetic_order": "none", "dimensions_of_bonding": 3, "is_polar": false, "nearest_neighbours_Å": {"Ge–Ge": 2.52, "Y–Ge": 2.92, "La–Ge": 3.23}, "neighbours": {"La": "12 Ge (8 at 3.23 and 4 at 3.64 Å)", "Y": "7 Ge (1 at 2.92 and 6 at 3.01 Å)", "Ge1": "3 Ge (1 at 2.52 and 2 at 2.61 Å), 2 Y at 3.01 Å and 4 La at 3.23 Å", "Ge2": "2 Ge at 2.61 Å (102° apart), 5 Y (1 at 2.92 and 4 at 3.01 Å) and 2 La at 3.64 Å"}, "shortest_distances_of_other_pairs_Å": {"Y–Y": 3.89, "La–Y": 3.9}, "lowest_mixture_of_other_formulas": [{"formula": "La3Ge5", "space_group": "Fdd2", "share_of_atoms": 0.381, "formation_energy_eV_per_atom": -0.855, "structure_is_from": "the Materials Project"}, {"formula": "YGe", "space_group": "Cmcm", "share_of_atoms": 0.381, "formation_energy_eV_per_atom": -0.977, "structure_is_from": "the Materials Project"}, {"formula": "Y2Ge3", "space_group": "Fmmm", "share_of_atoms": 0.238, "formation_energy_eV_per_atom": -0.826, "structure_is_from": "our own calculations"}], "energy_above_that_mixture_meV_per_atom": 23}, "structure": {"cell": {"a": 4.049, "b": 4.374, "c": 18.307}, "sites": [["La", "2a", 0, 0, 0], ["Y", "4j", 0.5, 0, 0.1818], ["Ge", "4i", 0, 0, 0.4313], ["Ge", "4j", 0.5, 0, 0.3413]], "relaxed_in": "r²SCAN", "before_relaxation": {"source": "a calculated one from the Alexandria database", "space_group": "Immm", "cell": {"a": 4.061, "b": 4.38, "c": 18.397}, "sites": [["La", "2a", 0, 0, 0], ["Y", "4j", 0.5, 0, 0.1816], ["Ge", "4i", 0, 0, 0.4312], ["Ge", "4j", 0.5, 0, 0.3409]]}}, "notes_on_the_results": {"notes": ["The relaxed crystal is itself among the listed phases, one from Alexandria.", "No lower state came from starting with parallel spins."]}, "run_times": {"relaxation_and_ground_state": ["The learned potential PET-MAD, first guess at the structure, which DFT may not use (7 atoms): 11 s on 4 vCPUs (AMD EPYC).", "r²SCAN single point, 5 runs (7 atoms): from 9 s (200 k-points, light settings) to 24 s (576 k-points) on 4 vCPUs (AMD EPYC), summing to 75 s.", "r²SCAN relaxation (7 atoms, 243 k-points, 6 steps): 9 s on 16 vCPUs (AMD EPYC).", "r²SCAN single point with band energies (7 atoms, 320 k-points, bands at 229 k-points): 9 s on 16 vCPUs (AMD EPYC).", "Together these used 11 vCPU-minutes."]}}